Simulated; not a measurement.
{"formula": "SrMnRhO6", "space_group": "P312", "property": "lattice thermal conductivity", "of": {"temperature_K": 600}, "method": {"name": "the phonons' Boltzmann equation with three-phonon, four-phonon and isotope scattering but none by electrons or spins, and wave-like tunnelling between branches, on forces from r²SCAN", "program": "The DFT code, phono3py 4.13 and FourPhonon 1.3, with our own scripts for the force constants", "known_error": "In our test of r²SCAN near 300 K on 44 crystals that are bonded in three dimensions, it lay typically 13% above single crystals' measured values and 50% above polycrystals', and one in ten was off by a factor of 2. None of those was a metal or a magnet, or held hydrogen."}, "notes": ["The crystal is taken as perfectly ordered, and any mixing of its elements on one kind of site, as in a solid solution, would usually lower the conductivity, and greatly if their masses differ widely.", "The conductivity is a mean over directions, for the perfect lattice as it is at 0 K, whether or not that survives to this temperature.", "The force constants were fitted to the forces in 158 randomly displaced supercells, without the long-range forces of Born charges, which need a gap.", "The forces are those of the ferrimagnetic state that was calculated, at 0 K. Heat that the spins carry is left out, and so is their scattering of phonons. That scattering would lower the lattice's part, above all where the spins are disordered.", "In r²SCAN the crystal has no gap, or one of under 0.1 eV. Heat that electrons carry, which is most of a good metal's, is left out, and so is their scattering of phonons. In our test, InAs, InSb and black phosphorus, whose calculated gaps are under 0.1 eV, came within 13% of their measured conductivities. Cu, TiC and θ-TaN came within 15% of the lattice's part in published calculations that have that scattering, but W was 4 times as high. Al was about 2 to 3.5 times as high as published even without it. TiN, HfN, TaC and NbC, which were checked for their high values, were 4 to 9 times as high as published lattice parts.", "The strongest bonds set the cubic forces' share, which says little of a loosely held atom.", "The carriers' medians are weighted by the heat that each mode carries, and that of the free path needn't be the product of the other two. These medians follow whichever modes still carry the heat, so more scattering can raise them.", "The carriers' speed along a direction is only its part that way, and the figures that name no direction are of the mean.", "Branches are counted from the lowest at each wavevector.", "The phonons' mesh has 1,089 wavevectors, and a listed mode's share of the heat is that of all its equivalent wavevectors together. The modes nearest Γ also stand for the longer waves that the mesh misses, so their shares, and those of the lowest frequencies, depend on the mesh.", "Tunnelling between branches is in the conductivity, and is left out of the shares of the heat and of the medians.", "The heat capacity and the diffusivity too are the vibrations' alone.", "The supercells' electrons are smeared by 0.2 eV, which weakens any anomaly that comes from the Fermi surface.", "Wavevectors q are in the reciprocal axes of the conventional cell.", "The remaining notes are on the crystal's structure and ground state.", "r²SCAN can choose the wrong magnetic order, or give one to a crystal that really has none."], "caution": "The crystal's structure or ground state is in some doubt; see the notes after the results.", "structure": {"cell": {"a": 5.054, "c": 5.34}, "sites": [["Sr", "1a", 0, 0, 0], ["Mn", "1d", "1/3", "2/3", 0.5], ["Rh", "1f", "2/3", "1/3", 0.5], ["O", "6l", 0.0074, 0.3835, 0.6963]], "relaxed_in": "r²SCAN", "starting_structure": "a calculated one from the Alexandria database"}, "values": {"conductivity_W_per_m_K": 3.2, "conductivity_by_axis_W_per_m_K": {"a": 3.9, "b": 3.9, "c": 1.9}, "isotopically_pure_conductivity_W_per_m_K": 3.2, "conductivity_in_100_nm_grains_W_per_m_K": 2.8, "conductivity_by_axis_within_one_100_nm_grain_W_per_m_K": {"a": 3.4, "b": 3.4, "c": 1.6}, "frequency_below_which_heat_is_carried_in_100_nm_grains_cm-1": {"50%": 82, "90%": 301}, "percent_of_heat_by_the_lowest_three_branches_in_100_nm_grains": 66, "lattice_thermal_diffusivity_mm2_per_s": 1.1, "isochoric_heat_capacity_MJ_per_m3_K": 2.92, "heat_carriers": {"median_free_path_nm": 7.2, "median_speed_km_per_s": 2.7, "median_lifetime_ps": 2.9, "percent_of_heat_capacity_that_carries_half_the_heat": 2.6}, "heat_carriers_along_the_best_direction": {"median_speed_km_per_s": 2.2, "median_lifetime_ps": 2.7, "percent_of_heat_capacity_that_carries_half_the_heat": 1.8}, "heat_carriers_along_the_worst_direction": {"median_speed_km_per_s": 1.9, "median_lifetime_ps": 4.6, "percent_of_heat_capacity_that_carries_half_the_heat": 0.58}, "frequency_below_which_heat_is_carried_cm-1": {"50%": 75, "90%": 293}, "percent_of_heat_by_frequency_cm-1": {"0 to 50": 23, "50 to 100": 44, "100 to 150": 9, "150 to 200": 9, "200 to 250": 2, "250 to 300": 4, "300 to 350": 4, "over 350": 4}, "percent_of_heat_by_branch": {"1": 21, "2": 24, "3": 25, "4": 3, "5": 1, "6": 7, "7 to 27": 19}, "modes_that_carry_the_most_heat": [{"branch": 3, "at": "q = (1/11, 0, 0)", "equivalent_wavevectors": 6, "frequency_cm-1": 47, "speed_km_per_s": 6.5, "lifetime_ps": 14, "percent_of_heat": 6.8}, {"branch": 3, "at": "q = (1/11, 0, 1/9)", "equivalent_wavevectors": 12, "frequency_cm-1": 56, "speed_km_per_s": 5.9, "lifetime_ps": 5.4, "percent_of_heat": 3.9}, {"branch": 2, "at": "q = (1/11, 0, 1/9)", "equivalent_wavevectors": 12, "frequency_cm-1": 30, "speed_km_per_s": 3.3, "lifetime_ps": 12, "percent_of_heat": 2.9}, {"branch": 3, "at": "q = (0, 0, 1/9)", "equivalent_wavevectors": 2, "frequency_cm-1": 33, "speed_km_per_s": 4.7, "lifetime_ps": 29, "percent_of_heat": 2.8}, {"branch": 1, "at": "q = (1/11, 0, 1/9)", "equivalent_wavevectors": 12, "frequency_cm-1": 29, "speed_km_per_s": 3.3, "lifetime_ps": 11, "percent_of_heat": 2.6}, {"branch": 3, "at": "q = (1/11, 1/11, 0)", "equivalent_wavevectors": 6, "frequency_cm-1": 77, "speed_km_per_s": 5.6, "lifetime_ps": 4.4, "percent_of_heat": 1.3}, {"branch": 2, "at": "q = (1/11, 1/11, 0)", "equivalent_wavevectors": 6, "frequency_cm-1": 40, "speed_km_per_s": 3.4, "lifetime_ps": 11, "percent_of_heat": 1.2}, {"branch": 2, "at": "q = (1/11, 0, 0)", "equivalent_wavevectors": 6, "frequency_cm-1": 26, "speed_km_per_s": 3.7, "lifetime_ps": 6.8, "percent_of_heat": 1.1}], "heat_capacity_weighted_anharmonic_linewidth_percent_of_frequency": 3.1, "cubic_forces_at_classical_thermal_displacements_percent_of_harmonic": 22, "four_phonon_percent_of_heat_carrying_phonons_scattering": 11, "tunnelling_percent_of_conductivity": 11}, "ground_state": {"method": "r²SCAN", "program": "dft", "energy_above_hull_meV_per_atom": 80, "magnetic_order": "ferrimagnetic"}, "notes_on_the_results": {"notes": ["The conductivity would be 12% higher without four-phonon scattering, and unchanged in the relaxation-time approximation.", "Our own correction for the longest sound waves, which phono3py's mesh samples poorly, gives 8% of the conductivity.", "The grains' walls are taken to scatter every phonon. The conductivity in grains includes 0.37 W/(m K) of tunnelling, which was calculated again with the walls' scattering added to the modes' widths. The values by axis within one grain include tunnelling.", "Tunnelling isn't calculated again for the mean values without four-phonon scattering and with one isotope of each element, but is held at 0.36 W/(m K).", "By the fitted force constants, the lowest optical mode at Γ is 125 cm⁻¹, moving the atoms mostly perpendicular to c, with 74% of its kinetic energy on Sr, 11% on Rh and 10% on O; and the lowest mode of the waves that double the cell, at L, is 45 cm⁻¹, moving the atoms mostly perpendicular to c, with 43% of its kinetic energy on Sr, 26% on O, 21% on Rh and 10% on Mn. A mode can be low because its atoms are heavy, so these shares needn't show which atom is held most loosely.", "A separate calculation of its harmonic spectrum, by frozen waves, found no imaginary mode at its own wavevectors.", "The remaining notes are on the crystal's structure and ground state.", "Without a U, the gap in r²SCAN of a compound with moments on an open d shell can be several times too narrow.", "The ground state leaves out spin–orbit coupling, which is strong on Rh, and can change or remove the moments, and with them the order and any gap."]}, "run_times": {"this_property": ["Drawing of randomly displaced supercells: 1 s on 4 vCPUs (AMD EPYC).", "r²SCAN single point, 162 runs (spin-polarised): from 16 s (27 atoms, 45 k-points) to 2.0 min (45 atoms, 98 k-points) on 16 vCPUs (AMD EPYC), summing to 1.8 h.", "phono3py and FourPhonon, phonon Boltzmann transport with three-phonon scattering and randomly sampled four-phonon processes, after a fit of force constants to given forces (9 atoms, 1,089 three-phonon q-points): 4.0 min on 16 vCPUs (Intel Xeon).", "Together these used 30 vCPU-hours."]}}